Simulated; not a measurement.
{"formula": "Mn3Zn", "space_group": "P4/mmm", "property": "electric field gradients and quadrupole couplings", "method": {"name": "r²SCAN", "program": "dft", "known_error": "In our tests on 74 crystals, none a known magnet or with a U, 83 quadrupole couplings lay typically 10% from the measured ones, but small ones can be far off, and in four salts with nearly degenerate d orbitals Fe's Mössbauer splittings were mostly 1.6 to 3 times too large."}, "notes": ["The gradients are for atoms at rest. Vzz is the tensor's principal value of largest size. A coupling is the size of eQVzz/h, for the isotope's tabulated quadrupole moment Q (Stone, IAEA, INDC(NDS)-0833, 2021). A site's number counts its element's sites in the structure's order.", "The gradients are those of the magnetic state, whose order, uneven filling of the orbitals or slight distortion can give a site a gradient or an asymmetry that the structure's symmetry forbids. Where it makes a site's atoms differ, the largest is given. An NQR line leaves out the hyperfine field of that order, which would split it.", "The remaining notes are on the crystal's structure and ground state.", "r²SCAN can give a metal moments that are too large, or that the real one lacks, and can choose the wrong order.", "r²SCAN's large moments on Mn made several metals' volumes over 5% too large in our tests."], "caution": "Some of these results are doubtful; see the notes after them.", "values": {"sites": {"Mn1": {"Vzz_1e21_V_per_m2": -0.31, "asymmetry": 0.0, "Vzz_axis": "along c", "isotope": "55Mn", "quadrupole_coupling_size_MHz": 2.48, "highest_NQR_line_MHz": 0.745}, "Mn2": {"Vzz_1e21_V_per_m2": -0.5, "asymmetry": 0.0, "Vzz_axis": "along c", "isotope": "55Mn", "quadrupole_coupling_size_MHz": 3.97, "highest_NQR_line_MHz": 1.19}, "Zn": {"Vzz_1e21_V_per_m2": -0.76, "asymmetry": 0.0, "isotope": "67Zn", "quadrupole_coupling_size_MHz": 2.24, "highest_NQR_line_MHz": 0.672}}}, "structure": {"cell": {"a": 3.094, "c": 6.058}, "sites": [["Mn", "1a", 0, 0, 0], ["Mn", "2h", 0.5, 0.5, 0.2509], ["Zn", "1b", 0, 0, 0.5]], "relaxed_in": "r²SCAN", "starting_structure": "a calculated one from the Alexandria database"}, "ground_state": {"method": "r²SCAN", "program": "dft", "energy_above_hull_meV_per_atom": 5, "magnetic_order": "ferrimagnetic"}, "notes_on_the_results": {"notes": ["By Löwdin's projections, Mn1's d orbitals hold 5.58 electrons, and dxy + dx²−y² − (dxz + dyz)/2 − dz² is +0.01, with z along the axis of Vzz; Mn2's d orbitals hold 5.65 electrons, and dxy + dx²−y² − (dxz + dyz)/2 − dz² is 0.00, with z along the axis of Vzz. These counts move charge from anions to cations, so they compare only between sites with like neighbours, and to about 0.03 electron. A positive imbalance makes Vzz more positive, but uneven p orbitals, which aren't counted, often outweigh it.", "At Zn, a coarser mesh of k-points may change the gradient by up to a quarter, or by 0.04 × 10²¹ V/m² where it is small.", "The remaining notes are on the crystal's structure and ground state.", "The crystal's relaxation moved far from the starting structure."]}, "run_times": {"this_property": ["r²SCAN single point with electric field gradients, 2 runs (4 atoms, spin-polarised): 29 s (6,498 k-points) and 65 s (16,848 k-points) on 16 vCPUs (AMD EPYC).", "r²SCAN single point (4 atoms, 3,584 k-points, spin-polarised): 60 s on 4 vCPUs (AMD EPYC).", "Together these used 29 vCPU-minutes."]}}